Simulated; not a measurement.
{"material": "amorphous SiO₂/largely crystalline HfO₂ with an oxide layer of 50% Dy and 50% Hg", "family": "dipole layers between amorphous silica and largely crystalline hafnia", "design": {"dopant": "Hg", "codopant": "Dy", "share": 50}, "added_cations_1e14_per_cm2": {"Dy": 3.63, "Hg": 3.63}, "method": "Learned potentials made this structure. NEP89 quenched the two films, and PET-MAD relaxed them, and then, with every mass set to 25 u, melted the middle of the stack at 5000 K, held it at 3200 K for 4.5 ps, cooled it to 1400 K in 9 ps and then to 100 K, and relaxed it. r²SCAN in our DFT code at 500 eV (PAW, Γ point, dipole correction) then relaxed it for up to 12 steps, towards 0.12 eV/Å. Atoms tagged 0 stayed where the potentials put them, and those tagged 2 moved as one body. The undoped stacks' and crystalline oxides' values were calculated beforehand in our DFT code, with the same PAW files. A threshold shift is the vacuum step of a blank, which is the same stack with a layer of HfO₂, less this stack's. The learned potential is poor for open 4f shells, so it melted Y in place of Dy, and only the DFT relaxation tells the two apart. There Dy is trivalent, with its 4f electrons held in the core, so their levels are left out of the gap.", "check_against_measurements": "This method missed its check: for six elements, differences between mean shifts were 0.32 V off, where 0.25 was allowed and predicting no change gives 0.44. That supports a large change's direction, and not its size. The other quantities are unchecked. Measured with Dy alone, in other stacks: about −0.25 V from a 1 nm cap, of which an unknown share reached the interface (Van Elshocht et al., Journal of Vacuum Science and Technology B 27, 209, 2009). No measured shift was compared for Hg.", "limits": "There is no silicon channel, gate metal or fixed charge, and the layer was put at the interface by hand. The potentials have no explicit long-range electrostatics. PET-MAD's energies favour large dipoles more than r²SCAN's do, so it probably exaggerates differences between layers. The slab's free faces can set its gap. The melt's height is fixed by an assumed volume for each oxide, which the added thickness mostly repeats.", "note": "This is one small glass. Its step scatters from glass to glass by 0.6 to 1.2 V, depending on the layer, so only the mean of many is a prediction. A state's shares are as our DFT code divides it among the atoms, and another division would give other shares.", "caution": "Some of these results are doubtful; see the notes after them.", "zero_of_the_shifts": "The blank only adds HfO₂ to HfO₂, which should shift nothing, yet its vacuum step lies 0.26 ± 0.05 V from that of the stack with no layer, for an unknown cause. So the zero of these shifts is unsure by about that much, and those from the blank were mostly more negative than the measured ones.", "r2SCAN": {"vacuum_step_hafnia_less_silica_eV": -0.369, "slab_gap_eV": 1.59, "highest_filled_state_shares": {"Si": 0.0, "O": 0.93, "Hf": 0.03, "Dy": 0.03, "Hg": 0.01}, "lowest_empty_state_shares": {"Si": 0.01, "O": 0.48, "Hf": 0.02, "Dy": 0.02, "Hg": 0.46}, "threshold_shift_V": -1.472, "largest_force_left_eV_per_angstrom": 0.409, "dopants": {"Dy": {"effective_coordination_number": 5.19, "oxygen_bond_angstrom": 2.25, "share_of_its_oxygens_on_Si": 0.37, "share_of_its_oxygens_on_Hf": 0.58}, "Hg": {"effective_coordination_number": 2.4, "oxygen_bond_angstrom": 2.096, "share_of_its_oxygens_on_Si": 0.22, "share_of_its_oxygens_on_Hf": 0.56}}, "Si_O_Si_bridges": 45, "oxygens_on_one_Si": 6, "O_O_bonds": 0}, "structure_from_the_learned_potentials": {"cell_angstrom": [10.5, 10.5, 29.0], "elements": "Si O O O O Si Si O O O Si O Si O O Si Si O Si Si O O O O O O O Si O O Si O O O O O O O Si O Si Si O O Si O Si O O O O Si O O O O Si O O O Si O O Si O O Si O O Si Si Si O O O O Hf O O Hf Hf O O O O O Hf O O O O O Hf O O O Hf O O O O O O Hf O O Hf Hf Hf O O O O O Hf O O Hf Hf Hf O O Hf O O Hf O O O O Hf Hf O O Hf O Hf O Hf Hf O Hf Hf O O Dy O Hg Dy Dy Hg O Dy O O O Hg Hg O O O O", "tags": "111110100100100011010101010011010011110010011010100100100001111001011011112111211211121112121122212211112122121221111112222221212122112222122222111111111111111111", "positions_angstrom": [[6.032, 2.142, 12.423], [7.301, 9.228, 11.924], [2.113, 8.47, 11.404], [8.456, 0.524, 10.342], [8.261, 4.631, 12.537], [1.683, 9.349, 5.898], [9.122, 7.009, 9.553], [3.358, 4.165, 8.494], [4.925, 0.256, 5.656], [8.565, 8.499, 9.846], [9.61, 0.079, 6.083], [5.833, 0.377, 8.123], [3.159, 1.782, 11.451], [0.012, 7.313, 8.775], [5.95, 8.423, 5.327], [5.747, 9.278, 8.393], [8.151, 2.081, 10.086], [2.051, 0.628, 11.852], [7.364, 8.308, 6.171], [5.193, 3.993, 14.766], [2.105, 6.207, 7.742], [0.449, 4.616, 12.375], [8.967, 1.576, 5.905], [7.008, 1.29, 13.369], [4.511, 8.769, 7.447], [5.677, 8.797, 9.916], [7.072, 8.589, 7.754], [4.584, 9.181, 5.853], [9.351, 2.925, 10.862], [0.087, 3.585, 16.21], [1.116, 0.447, 8.204], [4.574, 1.406, 12.118], [8.209, 4.13, 6.595], [3.106, 8.949, 5.175], [7.144, 7.882, 20.002], [2.674, 5.971, 12.232], [5.01, 5.585, 14.759], [4.628, 7.932, 12.011], [8.014, 2.541, 6.827], [8.266, 6.064, 8.495], [8.665, 9.601, 11.022], [0.682, 6.831, 7.37], [0.907, 7.991, 6.292], [10.19, 9.618, 11.695], [6.134, 8.166, 11.36], [1.533, 2.036, 8.188], [9.549, 3.677, 12.314], [8.243, 2.182, 8.399], [1.538, 4.921, 10.06], [2.145, 10.183, 7.21], [6.48, 2.259, 6.419], [1.249, 9.846, 11.187], [10.131, 0.107, 7.64], [10.202, 5.732, 6.714], [2.604, 3.269, 11.947], [7.892, 6.78, 6.002], [8.597, 5.654, 6.945], [3.987, 2.076, 7.228], [8.492, 9.428, 5.763], [9.315, 6.393, 11.033], [1.86, 4.689, 11.614], [3.518, 6.611, 9.92], [6.764, 2.42, 10.924], [5.31, 1.259, 6.86], [0.48, 10.253, 5.204], [3.432, 1.901, 9.858], [3.064, 2.584, 8.427], [1.207, 10.243, 9.633], [6.842, 6.725, 11.544], [2.675, 5.5, 9.062], [3.252, 7.293, 11.406], [8.242, 6.261, 12.33], [0.175, 0.104, 20.156], [1.929, 5.35, 18.174], [1.869, 9.221, 22.011], [0.011, 8.82, 16.4], [7.132, 9.357, 18.525], [8.788, 8.159, 18.169], [8.868, 9.221, 22.009], [3.605, 9.259, 18.404], [1.809, 6.707, 19.699], [3.62, 8.894, 23.824], [5.354, 0.116, 18.167], [9.666, 5.811, 17.918], [0.03, 2.61, 19.654], [1.865, 1.248, 21.809], [0.182, 4.084, 18.194], [0.124, 5.3, 20.191], [3.612, 5.318, 20.228], [5.368, 3.969, 22.01], [7.027, 2.632, 19.767], [8.869, 3.973, 22.013], [5.395, 6.744, 19.708], [3.569, 2.595, 20.055], [3.618, 1.202, 23.764], [0.117, 6.454, 23.774], [3.62, 10.334, 22.293], [8.922, 0.746, 15.484], [7.119, 6.453, 23.769], [1.87, 3.972, 22.008], [1.825, 8.13, 18.268], [7.072, 0.107, 20.176], [3.637, 7.822, 19.9], [5.321, 1.499, 19.65], [0.121, 3.643, 23.823], [5.465, 8.128, 18.21], [5.368, 7.748, 23.4], [0.118, 10.336, 22.294], [3.532, 4.054, 18.626], [7.117, 3.643, 23.825], [8.824, 0.181, 18.261], [0.118, 8.896, 23.823], [8.866, 1.249, 21.813], [3.585, 0.062, 20.131], [6.827, 4.2, 18.025], [3.723, 8.548, 16.377], [8.613, 3.156, 17.862], [8.754, 1.613, 19.631], [8.925, 6.684, 19.618], [8.868, 7.749, 23.4], [8.87, 6.5, 21.815], [3.62, 6.452, 23.772], [5.368, 2.497, 23.399], [5.366, 1.248, 21.813], [0.118, 1.202, 23.766], [1.83, 1.437, 19.64], [7.117, 8.894, 23.824], [0.679, 6.181, 15.17], [5.366, 6.496, 21.816], [7.32, 5.816, 16.84], [8.868, 2.497, 23.399], [1.868, 7.75, 23.403], [7.136, 8.636, 16.065], [7.129, 5.326, 19.856], [0.119, 5.088, 22.3], [5.369, 9.219, 22.007], [3.619, 5.086, 22.298], [7.119, 1.201, 23.77], [0.092, 9.296, 18.442], [7.119, 5.084, 22.298], [1.867, 6.5, 21.818], [1.869, 2.497, 23.395], [7.12, 10.335, 22.296], [3.618, 3.643, 23.823], [6.396, 3.459, 15.771], [8.567, 2.761, 15.492], [5.174, 2.956, 18.115], [2.088, 7.501, 15.791], [9.074, 7.108, 16.038], [5.536, 7.041, 16.233], [0.465, 0.31, 15.483], [1.885, 0.097, 18.125], [1.305, 4.236, 14.69], [5.584, 3.483, 13.228], [0.064, 7.875, 19.971], [1.987, 2.835, 18.069], [7.103, 10.131, 14.668], [2.752, 1.481, 15.586], [8.53, 6.97, 13.714], [3.637, 3.471, 15.169], [5.005, 5.527, 18.056], [9.874, 2.885, 13.662]]}, "structure_after_r2SCAN": {"cell_angstrom": [10.5, 10.5, 29.0], "elements": "Si O O O O Si Si O O O Si O Si O O Si Si O Si Si O O O O O O O Si O O Si O O O O O O O Si O Si Si O O Si O Si O O O O Si O O O O Si O O O Si O O Si O O Si O O Si Si Si O O O O Hf O O Hf Hf O O O O O Hf O O O O O Hf O O O Hf O O O O O O Hf O O Hf Hf Hf O O O O O Hf O O Hf Hf Hf O O Hf O O Hf O O O O Hf Hf O O Hf O Hf O Hf Hf O Hf Hf O O Dy O Hg Dy Dy Hg O Dy O O O Hg Hg O O O O", "tags": "111110100100100011010101010011010011110010011010100100100001111001011011112111211211121112121122212211112122121221111112222221212122112222122222111111111111111111", "positions_angstrom": [[5.951, 1.983, 12.279], [7.283, 9.123, 11.906], [2.136, 8.481, 11.368], [8.456, 0.481, 10.372], [8.176, 4.526, 12.381], [1.683, 9.349, 5.898], [9.118, 7.005, 9.53], [3.358, 4.165, 8.494], [4.925, 0.256, 5.656], [8.554, 8.483, 9.829], [9.61, 0.079, 6.083], [5.833, 0.377, 8.123], [3.097, 1.742, 11.438], [0.012, 7.313, 8.775], [5.95, 8.423, 5.327], [5.747, 9.278, 8.393], [8.124, 2.011, 10.027], [1.964, 0.628, 11.87], [7.364, 8.308, 6.171], [4.874, 3.466, 14.556], [2.105, 6.207, 7.742], [0.384, 4.543, 12.27], [8.967, 1.576, 5.905], [6.872, 1.153, 13.305], [4.511, 8.769, 7.447], [5.625, 8.819, 9.914], [7.072, 8.589, 7.754], [4.584, 9.181, 5.853], [9.326, 2.926, 10.675], [-0.127, 3.016, 15.913], [1.116, 0.447, 8.204], [4.51, 1.227, 12.015], [8.209, 4.13, 6.595], [3.106, 8.949, 5.175], [6.841, 7.407, 19.587], [2.612, 5.972, 12.205], [4.299, 4.951, 14.764], [4.628, 7.865, 12.029], [8.014, 2.541, 6.827], [8.266, 6.064, 8.495], [8.654, 9.548, 11.031], [0.682, 6.831, 7.37], [0.907, 7.991, 6.292], [10.178, 9.542, 11.695], [6.1, 8.107, 11.299], [1.533, 2.036, 8.188], [9.5, 3.627, 12.128], [8.243, 2.182, 8.399], [1.526, 4.914, 10.035], [2.145, 10.183, 7.21], [6.48, 2.259, 6.419], [1.221, 9.826, 11.18], [10.131, 0.107, 7.64], [10.202, 5.732, 6.714], [2.562, 3.241, 11.945], [7.892, 6.78, 6.002], [8.597, 5.654, 6.945], [3.987, 2.076, 7.228], [8.492, 9.428, 5.763], [9.291, 6.346, 10.994], [1.83, 4.674, 11.589], [3.532, 6.596, 9.917], [6.722, 2.316, 10.839], [5.31, 1.259, 6.86], [0.48, 10.253, 5.204], [3.399, 1.898, 9.857], [3.064, 2.584, 8.427], [1.186, 10.247, 9.635], [6.761, 6.626, 11.303], [2.675, 5.5, 9.062], [3.234, 7.274, 11.394], [8.111, 6.148, 12.155], [0.048, -0.437, 19.635], [1.641, 4.942, 17.776], [1.561, 8.694, 21.588], [-0.192, 8.352, 16.082], [6.815, 8.873, 18.084], [8.467, 7.637, 17.772], [8.559, 8.694, 21.586], [3.393, 8.726, 17.998], [1.515, 6.279, 19.325], [3.311, 8.367, 23.4], [5.042, -0.354, 17.726], [9.315, 5.284, 17.532], [-0.298, 2.079, 19.298], [1.556, 0.721, 21.386], [-0.139, 3.612, 17.902], [-0.173, 4.777, 19.767], [3.309, 4.868, 19.832], [5.06, 3.442, 21.586], [6.668, 2.182, 19.301], [8.561, 3.446, 21.59], [5.126, 6.254, 19.336], [3.271, 2.134, 19.702], [3.31, 0.675, 23.341], [-0.191, 5.927, 23.351], [3.312, 9.806, 21.87], [8.915, 0.427, 14.854], [6.81, 5.926, 23.346], [1.561, 3.445, 21.585], [1.52, 7.846, 18.01], [6.753, -0.345, 19.725], [3.373, 7.328, 19.504], [4.999, 1.008, 19.252], [-0.187, 3.116, 23.4], [5.173, 7.62, 17.803], [5.06, 7.221, 22.976], [-0.191, 9.808, 21.871], [3.231, 3.642, 18.3], [6.809, 3.116, 23.402], [8.525, -0.307, 17.846], [-0.191, 8.369, 23.4], [8.558, 0.722, 21.39], [3.232, -0.421, 19.663], [6.486, 3.692, 17.599], [3.412, 8.015, 15.979], [8.314, 2.663, 17.466], [8.381, 1.152, 19.208], [8.575, 6.142, 19.245], [8.559, 7.222, 22.977], [8.561, 5.973, 21.392], [3.311, 5.925, 23.348], [5.059, 1.97, 22.976], [5.058, 0.721, 21.39], [-0.19, 0.675, 23.343], [1.562, 0.985, 19.284], [6.808, 8.367, 23.401], [0.32, 5.656, 14.914], [5.058, 5.969, 21.393], [7.009, 5.341, 16.358], [8.56, 1.97, 22.976], [1.559, 7.223, 22.98], [6.801, 8.343, 15.826], [6.83, 4.829, 19.438], [-0.19, 4.56, 21.877], [5.061, 8.692, 21.584], [3.311, 4.559, 21.875], [6.811, 0.674, 23.347], [-0.334, 8.728, 18.115], [6.81, 4.557, 21.874], [1.559, 5.973, 21.395], [1.56, 1.97, 22.972], [6.811, 9.808, 21.873], [3.31, 3.116, 23.4], [6.104, 2.972, 15.518], [8.351, 2.392, 15.102], [4.777, 2.449, 17.688], [1.822, 6.879, 15.462], [8.823, 6.637, 15.734], [5.254, 6.565, 15.867], [0.272, -0.122, 15.468], [1.938, -0.177, 17.38], [1.107, 3.759, 14.461], [5.457, 3.347, 13.01], [-0.292, 7.334, 19.597], [1.668, 2.43, 17.774], [6.918, 9.863, 14.47], [2.936, 1.103, 16.055], [8.223, 6.853, 13.558], [3.412, 2.588, 14.722], [4.738, 5.036, 17.677], [9.78, 2.708, 13.394]]}, "notes_on_the_results": {"known_limit": "Where our DFT code holds a lanthanide's 4f shell in the core, it uses pslibrary's PAW files with an added f projector. That projector was set by agreement with VASP, so a repeat in VASP isn't wholly independent. "}, "run_times": ["melt and quench of 2 cells with the learned potential PET-MAD, 64 runs (162 atoms): 2,277 to 5,205 s each on 4 vCPUs (AMD EPYC, Intel Xeon).", "r²SCAN relaxation in our DFT code, 122 runs (162 atoms): 187 to 1,549 s each on 16 vCPUs (AMD EPYC, Intel Xeon).", "HSE06 single point in our DFT code, 3 runs (162 atoms): 560 to 1,473 s each on 16 vCPUs (AMD EPYC, Intel Xeon)."]}